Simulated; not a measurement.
{"formula": "Ba3WO6", "space_group": "P2_1/c", "property": "elastic stiffness", "method": {"name": "r²SCAN, from the stresses under strains of about 1% with the atoms relaxed, at 0 K", "program": "dft", "known_error": "In our tests of r²SCAN on semiconductors and insulators without moments, the bulk modulus was typically 6% from the measured one (167 crystals), and the shear modulus 4%, mostly too high (57)."}, "notes": ["The constants are the independent ones, in Voigt's notation, with x along a and y in the plane of a and b.", "The first three moduli are a polycrystal's, as Hill's means of Reuss's and Voigt's bounds, and they give the sound speeds and the Debye temperature. The hydrostatic bulk modulus is a single crystal's, in the limit of zero pressure. The minimum conductivity is Cahill's estimate of what vibrations alone would carry in the same solid fully disordered, at high temperature, and isn't the crystal's.", "An elastically stable crystal can still have unstable vibrations.", "The values leave out spin–orbit coupling.", "The remaining notes are on the crystal's structure and ground state.", "In a wide-gap oxide of Ti, V, Nb, Ta, Mo or W, the gap in r²SCAN is typically 0 to 15% below the measured edge of absorption, by our tests."], "values": {"bulk_modulus_GPa": 104, "shear_modulus_GPa": 32.1, "young_modulus_GPa": 87.2, "poisson_ratio": 0.36, "elastically_stable": true, "elastic_constants_GPa": {"C11": 145, "C12": 105, "C13": 75.5, "C22": 141, "C23": 62.6, "C33": 168, "C44": 33.8, "C55": 29.6, "C66": 47.9, "C15": -6.7, "C25": 13.2, "C35": -10.6, "C46": 11.5}, "density_g_per_cm3": 6.77, "hydrostatic_bulk_modulus_GPa": 104, "bulk_modulus_bounds_GPa": [104, 104], "shear_modulus_bounds_GPa": [27.7, 36.4], "universal_anisotropy_index": 1.6, "bulk_over_shear_modulus": 3.25, "young_moduli_along_x_y_z_GPa": [55.6, 53.8, 124], "linear_compressibilities_along_x_y_z_per_TPa": [2.34, 3.79, 3.5], "longitudinal_sound_speed_km_per_s": 4.66, "transverse_sound_speed_km_per_s": 2.18, "mean_sound_speed_km_per_s": 2.45, "debye_temperature_K": 284, "minimum_lattice_thermal_conductivity_W_per_m_K": 0.76}, "structure": {"cell": {"a": 6.153, "b": 6.293, "c": 10.643, "beta": 124.6}, "sites": [["Ba", "2a", 0, 0, 0], ["Ba", "4e", 0.2588, 0.0385, 0.7479], ["W", "2d", 0.5, 0, 0.5], ["O", "4e", 0.2006, 0.0383, 0.2911], ["O", "4e", 0.2904, 0.6759, 0.0413], ["O", "4e", 0.3897, 0.2515, 0.0584]], "relaxed_in": "r²SCAN", "starting_structure": "a calculated one from the Alexandria database"}, "ground_state": {"method": "r²SCAN", "program": "dft", "energy_above_hull_meV_per_atom": 27, "magnetic_order": "none"}, "notes_on_the_results": {"notes": ["The remaining notes are on the crystal's structure and ground state.", "The crystal lies 27 meV per atom above another structure of this formula, one built by analogy with a form of Sr₃WO₆, in space group P1."]}, "run_times": {"this_property": ["r²SCAN relaxation in a fixed cell for the elastic constants, 9 runs (20 atoms, 60 k-points): from 14 s (4 steps) to 24 s (6 steps) on 16 vCPUs, summing to 2.7 min."]}}